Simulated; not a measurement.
{"formula": "Sr2BiScO6", "space_group": "P2_1/c", "property": "infrared spectrum", "method": {"name": "r²SCAN, from the harmonic vibrations at Γ and the Born charges", "program": "dft", "known_error": "In our tests of r²SCAN on 200 measured infrared and Raman lines of 41 crystals, half of the frequencies were within 1.6% and nine in ten within 7%, soft ones worst, but no intensity was compared with a measurement."}, "notes": ["By symmetry, the optical modes are 12Ag + 12Bg, seen in Raman spectra alone; and 17Au + 16Bu, seen in infrared spectra alone.", "Only a few kinds of bond are examined in naming a mode's motion, so it may also stretch others.", "The lines are at their harmonic, transverse frequencies. Stability away from Γ wasn't calculated. Intensities are areas, averaged over directions and for a mole of the formula as it's written. A relative one has the largest as 100, and is null where symmetry forbids the line. Brackets give the direction of the field that is absorbed. Only the main shares of the kinetic energy are given.", "The values leave out spin–orbit coupling.", "The remaining notes are on the crystal's structure and ground state.", "The gap in r²SCAN is typically 20 to 30% too narrow, by our tests."], "caution": "Some of these results are doubtful; see the notes after them.", "structure": {"cell": {"a": 5.785, "b": 5.827, "c": 10.029, "beta": 125.2}, "sites": [["Sr", "4e", 0.2574, 0.0331, 0.7502], ["Bi", "2a", 0, 0, 0], ["Sc", "2d", 0.5, 0, 0.5], ["O", "4e", 0.1755, 0.0186, 0.2499], ["O", "4e", 0.252, 0.714, 0.0393], ["O", "4e", 0.3254, 0.2139, 0.0393]], "relaxed_in": "r²SCAN", "starting_structure": "a calculated one from the Alexandria database"}, "values": {"infrared_active_lines": 33, "strongest_line_cm-1": 550, "its_intensity_km_per_mol": 1081, "total_intensity_km_per_mol": 9245, "highest_polar_longitudinal_frequency_cm-1": 677, "lines": [{"frequency_cm-1": 87, "symmetry": "Au (∥ b)", "relative_intensity": 1, "raman_active": false, "kinetic_energy": "Sr 47%, Bi 38%"}, {"frequency_cm-1": 93, "symmetry": "Bu (⊥ b)", "relative_intensity": 3, "raman_active": false, "kinetic_energy": "Sr 45%, Bi 44%"}, {"frequency_cm-1": 99, "symmetry": "Ag", "relative_intensity": null, "raman_active": true, "kinetic_energy": "Sr 78%, O 22%"}, {"frequency_cm-1": 108, "symmetry": "Au (∥ b)", "relative_intensity": 1, "raman_active": false, "kinetic_energy": "Sr 83%"}, {"frequency_cm-1": 113, "symmetry": "Ag", "relative_intensity": null, "raman_active": true, "kinetic_energy": "Sr 56%, O 44%"}, {"frequency_cm-1": 116, "symmetry": "Bg", "relative_intensity": null, "raman_active": true, "kinetic_energy": "Sr 98%"}, {"frequency_cm-1": 121, "symmetry": "Bu (⊥ b)", "relative_intensity": 7, "raman_active": false, "kinetic_energy": "Sr 46%, Bi 21%, O 19%"}, {"frequency_cm-1": 128, "symmetry": "Au (∥ b)", "relative_intensity": 7, "raman_active": false, "kinetic_energy": "Sr 48%, Bi 28%"}, {"frequency_cm-1": 131, "symmetry": "Ag", "relative_intensity": null, "raman_active": true, "kinetic_energy": "Sr 96%"}, {"frequency_cm-1": 134, "symmetry": "Bu (⊥ b)", "relative_intensity": 21, "raman_active": false, "kinetic_energy": "Sr 56%, Bi 29%"}, {"frequency_cm-1": 134, "symmetry": "Au (∥ b)", "relative_intensity": 4, "raman_active": false, "kinetic_energy": "Bi 80%"}, {"frequency_cm-1": 139, "symmetry": "Bg", "relative_intensity": null, "raman_active": true, "kinetic_energy": "Sr 70%, O 30%"}, {"frequency_cm-1": 142, "symmetry": "Bg", "relative_intensity": null, "raman_active": true, "kinetic_energy": "O 75%, Sr 25%"}, {"frequency_cm-1": 146, "symmetry": "Au (∥ b)", "relative_intensity": 12, "raman_active": false, "kinetic_energy": "Sr 61%, Bi 23%"}, {"frequency_cm-1": 149, "symmetry": "Bu (⊥ b)", "relative_intensity": 15, "raman_active": false, "kinetic_energy": "Sr 60%, Bi 22%"}, {"frequency_cm-1": 151, "symmetry": "Bg", "relative_intensity": null, "raman_active": true, "kinetic_energy": "O 77%, Sr 23%"}, {"frequency_cm-1": 155, "symmetry": "Bg", "relative_intensity": null, "raman_active": true, "kinetic_energy": "Sr 73%, O 27%"}, {"frequency_cm-1": 174, "symmetry": "Ag", "relative_intensity": null, "raman_active": true, "kinetic_energy": "Sr 61%, O 39%"}, {"frequency_cm-1": 212, "symmetry": "Au (∥ b)", "relative_intensity": 8, "raman_active": false, "kinetic_energy": "O 80%"}, {"frequency_cm-1": 217, "symmetry": "Au (∥ b)", "relative_intensity": 0, "raman_active": false, "kinetic_energy": "O 78%, Sc 20%"}, {"frequency_cm-1": 220, "symmetry": "Bu (⊥ b)", "relative_intensity": 31, "raman_active": false, "kinetic_energy": "O 69%"}, {"frequency_cm-1": 228, "symmetry": "Bu (⊥ b)", "relative_intensity": 59, "raman_active": false, "kinetic_energy": "O 76%, Bi 17%"}, {"frequency_cm-1": 228, "symmetry": "Au (∥ b)", "relative_intensity": 56, "raman_active": false, "kinetic_energy": "O 68%, Sc 19%"}, {"frequency_cm-1": 231, "symmetry": "Ag", "relative_intensity": null, "raman_active": true, "kinetic_energy": "O 97%"}, {"frequency_cm-1": 235, "symmetry": "Bu (⊥ b)", "relative_intensity": 35, "raman_active": false, "kinetic_energy": "O 60%, Sc 24%"}, {"frequency_cm-1": 256, "symmetry": "Ag", "relative_intensity": null, "raman_active": true, "kinetic_energy": "O 96%"}, {"frequency_cm-1": 267, "symmetry": "Au (∥ b)", "relative_intensity": 42, "raman_active": false, "kinetic_energy": "O 57%, Sc 28%"}, {"frequency_cm-1": 272, "symmetry": "Bu (⊥ b)", "relative_intensity": 48, "raman_active": false, "kinetic_energy": "O 51%, Sc 40%"}, {"frequency_cm-1": 275, "symmetry": "Au (∥ b)", "relative_intensity": 1, "raman_active": false, "kinetic_energy": "O 50%, Sc 30%"}, {"frequency_cm-1": 278, "symmetry": "Bu (⊥ b)", "relative_intensity": 49, "raman_active": false, "kinetic_energy": "O 57%, Sc 36%"}, {"frequency_cm-1": 282, "symmetry": "Au (∥ b)", "relative_intensity": 37, "raman_active": false, "kinetic_energy": "O 55%, Sc 44%"}, {"frequency_cm-1": 282, "symmetry": "Bg", "relative_intensity": null, "raman_active": true, "kinetic_energy": "O 94%"}, {"frequency_cm-1": 284, "symmetry": "Ag", "relative_intensity": null, "raman_active": true, "kinetic_energy": "O 98%"}, {"frequency_cm-1": 313, "symmetry": "Au (∥ b)", "relative_intensity": 11, "raman_active": false, "kinetic_energy": "Sc 58%, O 27%"}, {"frequency_cm-1": 319, "symmetry": "Bu (⊥ b)", "relative_intensity": 45, "raman_active": false, "kinetic_energy": "Sc 49%, O 38%"}, {"frequency_cm-1": 321, "symmetry": "Bg", "relative_intensity": null, "raman_active": true, "kinetic_energy": "O 97%"}, {"frequency_cm-1": 322, "symmetry": "Bu (⊥ b)", "relative_intensity": 25, "raman_active": false, "kinetic_energy": "O 53%, Sc 38%"}, {"frequency_cm-1": 325, "symmetry": "Bu (⊥ b)", "relative_intensity": 42, "raman_active": false, "kinetic_energy": "O 69%, Sc 22%"}, {"frequency_cm-1": 359, "symmetry": "Bu (⊥ b)", "relative_intensity": 1, "raman_active": false, "kinetic_energy": "O 48%, Sc 36%"}, {"frequency_cm-1": 365, "symmetry": "Bg", "relative_intensity": null, "raman_active": true, "kinetic_energy": "O 99%"}, {"frequency_cm-1": 373, "symmetry": "Au (∥ b)", "relative_intensity": 0, "raman_active": false, "kinetic_energy": "O 60%, Sc 28%"}, {"frequency_cm-1": 377, "symmetry": "Ag", "relative_intensity": null, "raman_active": true, "kinetic_energy": "O 100%"}, {"frequency_cm-1": 383, "symmetry": "Ag", "relative_intensity": null, "raman_active": true, "kinetic_energy": "O 100%"}, {"frequency_cm-1": 411, "symmetry": "Bg", "relative_intensity": null, "raman_active": true, "kinetic_energy": "O 100%"}, {"frequency_cm-1": 442, "symmetry": "Au (∥ b)", "relative_intensity": 2, "raman_active": false, "kinetic_energy": "O 70%, Sc 24%"}, {"frequency_cm-1": 505, "symmetry": "Ag", "relative_intensity": null, "raman_active": true, "kinetic_energy": "O 100%", "motion": "stretches Bi–O and Sc–O"}, {"frequency_cm-1": 506, "symmetry": "Bg", "relative_intensity": null, "raman_active": true, "kinetic_energy": "O 100%", "motion": "stretches Bi–O and Sc–O"}, {"frequency_cm-1": 506, "symmetry": "Ag", "relative_intensity": null, "raman_active": true, "kinetic_energy": "O 100%", "motion": "stretches Bi–O and Sc–O"}, {"frequency_cm-1": 537, "symmetry": "Bu (⊥ b)", "relative_intensity": 0, "raman_active": false, "kinetic_energy": "O 96%", "motion": "stretches Bi–O and Sc–O"}, {"frequency_cm-1": 539, "symmetry": "Au (∥ b)", "relative_intensity": 9, "raman_active": false, "kinetic_energy": "O 96%", "motion": "stretches Bi–O and Sc–O"}, {"frequency_cm-1": 542, "symmetry": "Au (∥ b)", "relative_intensity": 92, "raman_active": false, "kinetic_energy": "O 96%", "motion": "stretches Bi–O and Sc–O"}, {"frequency_cm-1": 549, "symmetry": "Au (∥ b)", "relative_intensity": 3, "raman_active": false, "kinetic_energy": "O 96%", "motion": "stretches Bi–O and Sc–O"}, {"frequency_cm-1": 550, "symmetry": "Bu (⊥ b)", "relative_intensity": 100, "raman_active": false, "kinetic_energy": "O 96%", "motion": "stretches Bi–O and Sc–O"}, {"frequency_cm-1": 557, "symmetry": "Bu (⊥ b)", "relative_intensity": 88, "raman_active": false, "kinetic_energy": "O 97%", "motion": "stretches Bi–O and Sc–O"}, {"frequency_cm-1": 654, "symmetry": "Bg", "relative_intensity": null, "raman_active": true, "kinetic_energy": "O 99%", "motion": "stretches Bi–O and Sc–O"}, {"frequency_cm-1": 694, "symmetry": "Bg", "relative_intensity": null, "raman_active": true, "kinetic_energy": "O 100%", "motion": "stretches Bi–O and Sc–O"}, {"frequency_cm-1": 695, "symmetry": "Ag", "relative_intensity": null, "raman_active": true, "kinetic_energy": "O 100%", "motion": "stretches Bi–O and Sc–O"}]}, "ground_state": {"method": "r²SCAN", "program": "dft", "energy_above_hull_meV_per_atom": 0, "magnetic_order": "none"}, "notes_on_the_results": {"notes": ["The second strongest line, at 542 cm⁻¹, is 92% as strong as the strongest, so a small error could make them change places.", "The Born charges, as means over directions and each element's atoms, are 2.48 for Sr, 4.93 for Bi, 4.60 for Sc and −2.41 for O. A line's dipole needn't follow from the mean Born charges, since their principal values run from −3.56 to −1.74 for O."]}, "run_times": {"this_property": ["r²SCAN DFPT Γ-point phonons, permittivity and Born charges with their ground state (20 atoms, 60 k-points, further k-points of its own for the field's response): 54 s on 16 vCPUs (AMD EPYC)."]}}